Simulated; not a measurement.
{"formula": "PbHCl3", "space_group": "P-1", "property": "electric field gradients and quadrupole couplings", "method": {"name": "r²SCAN+rVV10", "program": "dft", "known_error": "In our tests on 74 crystals, 83 quadrupole couplings of various elements lay typically 10% from the measured ones, and within 25% four times in five, though small ones can be far off."}, "notes": ["The gradients are for atoms at rest. Vzz is the tensor's principal value of largest size. A coupling is the size of eQVzz/h, for the isotope's tabulated quadrupole moment Q (Stone, IAEA, INDC(NDS)-0833, 2021). A site's number counts its element's sites in the structure's order.", "Spin–orbit coupling is left out, which can move the gradients at and beside Pb. In our tests it moved some heavy elements' by next to nothing, and Bi's in Bi₂Se₃ by over half.", "We haven't compared a gradient at Pb with measurement, so the known error doesn't cover it.", "Our tests had no ²H.", "The remaining notes are on the crystal's structure and ground state.", "Without spin–orbit coupling, the gap in r²SCAN+rVV10 of a halide of Tl or Pb is typically about 10% too narrow.", "With spin–orbit coupling a gap in r²SCAN+rVV10 is usually too narrow, so it needn't be nearer the real one than the gap without."], "caution": "Some of these results are doubtful; see the notes after them.", "values": {"sites": {"Pb": {"Vzz_1e21_V_per_m2": -12.0, "asymmetry": 0.7}, "H": {"Vzz_1e21_V_per_m2": 1.75, "asymmetry": 0.02, "isotope": "2H", "quadrupole_coupling_size_MHz": 0.121, "highest_NQR_line_MHz": 0.091}, "Cl1": {"Vzz_1e21_V_per_m2": -6.49, "asymmetry": 0.31, "Vzz_axis": "at 63° to the line to its nearest atom, an H", "isotope": "35Cl", "quadrupole_coupling_size_MHz": 12.8, "highest_NQR_line_MHz": 6.51}, "Cl2": {"Vzz_1e21_V_per_m2": 6.89, "asymmetry": 0.94, "Vzz_axis": "towards a neighbouring Pb", "isotope": "35Cl", "quadrupole_coupling_size_MHz": 13.6, "highest_NQR_line_MHz": 7.75}, "Cl3": {"Vzz_1e21_V_per_m2": 24.4, "asymmetry": 0.05, "Vzz_axis": "towards a neighbouring H", "isotope": "35Cl", "quadrupole_coupling_size_MHz": 48.2, "highest_NQR_line_MHz": 24.1}}}, "structure": {"cell": {"a": 5.646, "b": 7.113, "c": 7.052, "alpha": 69.74, "beta": 85.29, "gamma": 77.35}, "sites": [["Pb", "2i", 0.2093, 0.2045, 0.0324], ["H", "2i", 0.2693, 0.647, 0.3292], ["Cl", "2i", 0.0639, 0.4789, 0.2613], ["Cl", "2i", 0.2101, 0.9186, 0.8214], ["Cl", "2i", 0.4113, 0.7598, 0.3608]], "relaxed_in": "r²SCAN+rVV10", "starting_structure": "a calculated one from the Alexandria database"}, "ground_state": {"method": "r²SCAN+rVV10", "program": "dft", "energy_above_hull_meV_per_atom": 68, "magnetic_order": "none"}, "notes_on_the_results": {"notes": ["By Löwdin's projections, Cl1's p orbital along the axis of Vzz holds 1.91 electrons, and the two across it 1.77 each on average; Cl2's p orbital along the axis of Vzz holds 1.72 electrons, and the two across it 1.88 each on average; Cl3's p orbital along the axis of Vzz holds 1.44 electrons, and the two across it 1.93 each on average. These counts move charge from anions to cations, so they compare only between sites with like neighbours, and to about 0.03 electron. In our tests such counts followed large changes of a gradient, but not always those of about 10%.", "Where the asymmetry is near 1, Vzz's sign and axis say little."]}, "run_times": {"this_property": ["r²SCAN+rVV10 single point with electric field gradients (10 atoms, 168 k-points): 11 s on 16 vCPUs (Intel Xeon).", "r²SCAN+rVV10 single point (10 atoms, 168 k-points): 15 s on 16 vCPUs (Intel Xeon).", "Together these used 6.9 vCPU-minutes."]}}